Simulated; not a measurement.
{"material": "amorphous Si₅₈Al₃₃Sr₉ oxynitride with 27% N", "nominal_atomic_percent": {"Al": 13.01, "N": 16.36, "O": 44.23, "Si": 22.86, "Sr": 3.55}, "how_its_cells_were_made": "The learned potential PET-MAD-S 1.6 cooled 6 melts of about 102 atoms (starting temperature 3800 to 4400 K) at 84 to 97 K/ps, with its pressure corrected to DFT's, to 45% of their starting temperature, and then to 300 K in a few ps. VASP, in r²SCAN+rVV10 without spin, then relaxed each glass's atoms and volume at 0 K. Springs kept the hot anions from pairing. So fast a quench leaves more disorder than a real glass has, and the composition may really crystallise or unmix.", "cell": "Number 2 of 6. One cell's values scatter about the glass's.", "atoms_in_the_cell": {"Al": 14, "N": 16, "O": 44, "Si": 22, "Sr": 3}, "structure": {"method": "A learned potential's quench, last relaxed in r²SCAN+rVV10 by our DFT code.", "cubic_cell_side_angstrom": 10.745, "positions_angstrom": {"Al": [[9.84, 0.02, 7.12], [5.42, 0.24, 4.83], [0.68, 2.24, 2.61], [4.48, 3.93, 10.28], [6.21, 3.03, 2.64], [4.0, 0.82, 7.4], [4.89, 0.97, 1.91], [1.36, 10.48, 9.04], [4.58, 8.7, 2.78], [3.76, 6.57, 9.76], [7.57, 4.34, 10.51], [7.53, 10.0, 9.04], [1.06, 2.01, 7.92], [9.47, 1.31, 10.04]], "N": [[1.8, 9.93, 10.64], [6.02, 7.4, 2.55], [7.25, 3.78, 3.91], [1.66, 6.01, 4.14], [6.52, 6.37, 7.9], [4.1, 5.38, 2.84], [4.0, 10.46, 5.89], [3.67, 8.03, 4.25], [4.05, 4.92, 8.53], [8.91, 3.08, 10.38], [0.07, 1.46, 6.5], [7.4, 7.29, 5.39], [6.7, 4.6, 1.56], [6.48, 4.38, 6.48], [2.09, 7.04, 10.37], [1.99, 3.34, 3.37]], "O": [[8.41, 6.17, 3.21], [4.82, 10.61, 0.58], [8.9, 9.66, 6.19], [0.33, 1.2, 9.29], [4.08, 2.57, 7.23], [3.51, 8.27, 1.48], [8.87, 0.27, 8.57], [4.73, 10.48, 3.19], [1.76, 3.53, 8.18], [0.16, 3.96, 5.35], [6.59, 9.76, 4.97], [0.41, 2.59, 0.98], [0.88, 8.77, 1.78], [8.95, 5.48, 6.76], [9.42, 4.16, 2.08], [8.39, 8.67, 3.28], [0.03, 7.31, 6.35], [4.85, 5.81, 0.24], [6.82, 9.04, 7.63], [6.03, 1.82, 5.24], [10.28, 1.92, 3.9], [1.29, 0.56, 2.34], [10.2, 7.48, 10.54], [7.82, 8.7, 10.21], [3.17, 3.9, 0.75], [8.53, 2.61, 5.91], [2.35, 0.7, 7.97], [9.93, 0.08, 0.66], [2.76, 4.38, 5.91], [0.79, 9.41, 5.1], [4.44, 2.63, 2.61], [0.4, 9.59, 7.77], [6.58, 1.43, 2.14], [4.9, 2.23, 10.53], [4.68, 7.93, 9.16], [6.23, 4.05, 9.39], [2.47, 8.33, 6.81], [0.3, 5.93, 8.54], [0.26, 5.04, 0.23], [7.04, 0.51, 10.19], [8.11, 5.98, 10.33], [5.1, 0.27, 8.61], [9.02, 7.54, 8.29], [4.89, 7.88, 6.52]], "Si": [[10.08, 2.52, 5.39], [10.12, 3.74, 0.63], [5.65, 7.81, 7.91], [5.77, 4.83, 8.02], [5.46, 5.91, 1.79], [0.69, 10.35, 1.16], [7.38, 5.92, 6.47], [7.5, 8.94, 5.99], [0.57, 6.35, 10.11], [1.6, 4.42, 4.7], [0.93, 8.67, 6.48], [9.97, 6.5, 7.49], [2.15, 8.43, 0.65], [7.42, 7.44, 3.6], [3.28, 3.85, 2.35], [3.17, 6.49, 3.8], [8.7, 7.38, 9.9], [7.04, 3.09, 5.44], [3.73, 8.76, 5.83], [3.13, 3.87, 7.42], [8.05, 4.68, 2.75], [5.42, 0.76, 10.11]], "Sr": [[1.9, 0.65, 4.73], [7.76, 10.16, 1.62], [10.56, 7.64, 3.69]]}}, "density": {"method": "The volume that VASP's r²SCAN+rVV10 gave after the learned potential's quench.", "known_error": "It was 4% from the measured density (root mean square) in 45 oxide glasses and dense films.", "g_per_cm3": 2.93}, "thermal_conductivity": {"method": "Calculated by the harmonic theory of Allen and Feldman, in r²SCAN+rVV10 without spin, by our plane-wave PAW DFT code. That relaxed the cell's atoms again at its volume, to 0.003 eV/Å, and found its force constants by perturbation theory, at 500 eV and Γ. They were interpolated to 4×4×4 wavevectors, with the long-ranged forces of the Born charges. A mode's diffusivity sums its couplings to the others by the heat flux, and we gave that sum's delta function a Gaussian's standard deviation of 1.6 meV, which is four spacings of the lower half of the modes. The modes have Bose–Einstein statistics, and the structure is frozen at every temperature. Anharmonicity, the long free paths of sound waves, any electrons' heat and a film's interfaces are left out.", "known_error": "It usually reads low, and it failed its check on films. For about 55 bulk oxide glasses at room temperature, it gave a median 0.8 of the measured value, and 0.65 to 1.1 for eight in ten. About a quarter of those were measured as diffusivities, which we multiplied by our own heat capacities. For 19 oxide and nitride films the median was 0.8 too, but that range was 0.5 to 1.6, and it predicted the changes between one laboratory's films no better than assuming none. In–Zn and In–Ga–Zn oxides read 0.45 to 0.75, and no oxide of Hf or Zr could be checked. Other temperatures are nearly unchecked, and the cold values can be much lower still, as Si₃N₄'s was at 100 K.", "cautions": ["Some of these results are doubtful; see the notes after them."], "at_300_k_w_per_m_k": 1.02, "along_x_y_and_z_at_300_k_w_per_m_k": [1.02, 1.03, 1.0], "by_temperature_w_per_m_k": {"100 K": 0.449, "150 K": 0.663, "200 K": 0.819, "250 K": 0.933, "300 K": 1.02, "400 K": 1.13, "500 K": 1.2, "600 K": 1.25}, "notes_on_the_results": {"cautions": ["In this cell, some interpolated modes away from Γ are imaginary, and are left out."]}}, "dielectric_response": {"method": "Perturbation theory in r²SCAN+rVV10 by our DFT code, on a shifted 2×2×2 mesh, with the ions' part from the harmonic modes at Γ. One soft mode can dominate that part in a cell.", "known_error": "These weren't themselves checked against measurements. In 356 oxide cells both constants were a median 2% above those of a method in VASP, whose static constant erred by about 25% against measured oxides. That one was 1.6 to 1.8 times too high for five of nine films with much La or Zr, and only 0.4 to 0.6 of the four highest measured constants, those of Nb₂O₅, SrTa₂O₆, LaLuO₃ and a bismuth borate.", "electronic_dielectric_constant": 2.88, "static_dielectric_constant": 7.66, "mean_born_charges_e": {"Al": 2.72, "N": -2.11, "O": -1.82, "Si": 3.1, "Sr": 2.51}}, "run_times": ["r²SCAN+rVV10 relaxation, perturbation theory with a field and Allen–Feldman sums in our DFT code (99 atoms): 430 s on 16 vCPUs (AMD EPYC)."]}